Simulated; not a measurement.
{"series": "added X (9.9 per nm², or 3/4 for each (1×1) cell of the unreconstructed face), on bare Pd(100)", "what_changes": "the halogen X", "about": "These values are gathered from the members' own records, and the series may have further members that aren't given here. A pair of members is compared in the methods that have both. The methods disagree on it if two put it in opposite orders, each by more than any stated margin, and it's otherwise too close to tell if one is within that margin. Signs are counted likewise. A percentage is null where the mean size is within the margin. Agreement between methods doesn't show that they're right.", "quantities": [{"quantity": "the mean energy of 1/2 X₂(g) → X(surface), in eV", "methods_and_checks": ["r²SCAN+rVV10, on the lowest structures that a search on learned potentials and DFT's relaxations found. A mean or a change counts from the starting surface. RPBE and rev-vdW-DF2 are single points on the r²SCAN+rVV10 structures and lattice, and of those only rev-vdW-DF2 has dispersion. The cell keeps the untreated lattice, so a modified layer can be strained. Energies have no zero-point, thermal or spin–orbit terms, and none is a barrier. Against measurements, r²SCAN+rVV10 overbound atoms on metals by a mean 12% of their bonds (28% for halogens), where RPBE erred by 5%, and its shifts of levels were off by 38%. Both missed our marks."], "members": [{"member": "F", "note": "Back bonds broken in the cell: 11. Added atoms that lie beneath a neighbour: 0. Atoms other than H, N, O, S and halogens that lie over 1.2 Å from the starting places that they best match: 2 Pd (up to 1.8 Å; 2 lifted by over 1.5 Å, and at most 1.7). Its own record lists a doubt.", "r²SCAN+rVV10": -2.46, "RPBE": -1.82, "rev-vdW-DF2": -2.13}, {"member": "Cl", "note": "The added atoms lie on the surface, and break none of its back bonds. Its own record lists a doubt.", "r²SCAN+rVV10": -1.67, "RPBE": -0.79, "rev-vdW-DF2": -1.39}, {"member": "Br", "note": "Back bonds broken in the cell: 16. Added atoms that lie beneath a neighbour: 4. Atoms other than H, N, O, S and halogens that lie over 1.2 Å from the starting places that they best match: 2 Pd (up to 5.5 Å; 2 lifted by over 1.5 Å, and at most 3.7). Its own record lists a doubt.", "r²SCAN+rVV10": -1.56, "RPBE": -0.83, "rev-vdW-DF2": -1.33}], "agreement": {"margin": 0.03, "all methods": {"on_each_member's_sign": {"agree": 3, "disagree": 0}, "on_each_pair's_order": {"agree": 2, "disagree": 1}}, "RPBE against r²SCAN+rVV10": {"on_each_member's_sign": {"agree": 3, "disagree": 0}, "on_each_pair's_order": {"agree": 2, "disagree": 1}, "mean_difference": 0.75, "mean_absolute_difference_as_percent_of_the_mean_size": 39.5, "mean_absolute_difference_in_changes_between_members_as_percent_of_their_mean_size": 26.7}, "rev-vdW-DF2 against r²SCAN+rVV10": {"on_each_member's_sign": {"agree": 3, "disagree": 0}, "on_each_pair's_order": {"agree": 3, "disagree": 0}, "mean_difference": 0.28, "mean_absolute_difference_as_percent_of_the_mean_size": 14.8, "mean_absolute_difference_in_changes_between_members_as_percent_of_their_mean_size": 11.1}}}, {"quantity": "the change of the work function, in eV", "methods_and_checks": [{"for": ["F", "Br"], "about": "r²SCAN+rVV10, on the lowest structures that a search on learned potentials and DFT's relaxations found. A mean or a change counts from the starting surface. RPBE and rev-vdW-DF2 are single points on the r²SCAN+rVV10 structures and lattice, and of those only rev-vdW-DF2 has dispersion. The cell keeps the untreated lattice, so a modified layer can be strained. Energies have no zero-point, thermal or spin–orbit terms, and none is a barrier. Against measurements, r²SCAN+rVV10 overbound atoms on metals by a mean 12% of their bonds (28% for halogens), where RPBE erred by 5%, and its shifts of levels were off by 38%. Both missed our marks. A rebuilt layer's shift of levels depends on the structure that its search ended in, which all the methods share. In 76 such layers a second search moved it by a mean 22% (0.24 eV) in r²SCAN+rVV10, and by up to 2 eV, with a change of sign. It moved 78 plain overlayers' shifts by a mean 4%, and seven of those by 0.05 to 0.5 eV."}, {"for": ["Cl"], "about": "r²SCAN+rVV10, on the lowest structures that a search on learned potentials and DFT's relaxations found. A mean or a change counts from the starting surface. RPBE and rev-vdW-DF2 are single points on the r²SCAN+rVV10 structures and lattice, and of those only rev-vdW-DF2 has dispersion. The cell keeps the untreated lattice, so a modified layer can be strained. Energies have no zero-point, thermal or spin–orbit terms, and none is a barrier. Against measurements, r²SCAN+rVV10 overbound atoms on metals by a mean 12% of their bonds (28% for halogens), where RPBE erred by 5%, and its shifts of levels were off by 38%. Both missed our marks."}], "members": [{"member": "F", "note": "Its own record lists a doubt.", "r²SCAN+rVV10": 1.89, "RPBE": 1.74, "rev-vdW-DF2": 1.65}, {"member": "Cl", "note": "Its own record lists a doubt.", "r²SCAN+rVV10": 1.21, "RPBE": 1.0, "rev-vdW-DF2": 0.81}, {"member": "Br", "note": "Its own record lists a doubt.", "r²SCAN+rVV10": 0.82, "RPBE": 0.69, "rev-vdW-DF2": 0.48}], "agreement": {"margin": 0.03, "all methods": {"on_each_member's_sign": {"agree": 3, "disagree": 0}, "on_each_pair's_order": {"agree": 3, "disagree": 0}}, "RPBE against r²SCAN+rVV10": {"on_each_member's_sign": {"agree": 3, "disagree": 0}, "on_each_pair's_order": {"agree": 3, "disagree": 0}, "mean_difference": -0.163, "mean_absolute_difference_as_percent_of_the_mean_size": 12.5, "mean_absolute_difference_in_changes_between_members_as_percent_of_their_mean_size": 7.5}, "rev-vdW-DF2 against r²SCAN+rVV10": {"on_each_member's_sign": {"agree": 3, "disagree": 0}, "on_each_pair's_order": {"agree": 3, "disagree": 0}, "mean_difference": -0.327, "mean_absolute_difference_as_percent_of_the_mean_size": 25.0, "mean_absolute_difference_in_changes_between_members_as_percent_of_their_mean_size": 15.0}}}, {"quantity": "the energy to take off Pd(g), in eV", "methods_and_checks": ["r²SCAN+rVV10. Each value is one local removal from the lowest structure that a search found, with ligands from within 5 Å. What stays behind was only relaxed, so a value is an upper bound, and can jump by several eV between members with the atom that was within reach and how well its hole heals. All the methods share those structures, so their agreement doesn't make such a jump a trend in etching. None has been checked against a measurement. RPBE and rev-vdW-DF2 are single points on the r²SCAN+rVV10 structures and lattice, and of those only rev-vdW-DF2 has dispersion. The cell keeps the untreated lattice, so a modified layer can be strained. Energies have no zero-point, thermal or spin–orbit terms, and none is a barrier."], "members": [{"member": "F", "note": "Bonds cut: 7 Pd–Pd and 1 Pd–F. Its own record lists a doubt.", "r²SCAN+rVV10": 4.59, "RPBE": 3.1, "rev-vdW-DF2": 4.16}, {"member": "Cl", "note": "Bonds cut: 8 Pd–Pd and 2 Pd–Cl. Its own record lists a doubt.", "r²SCAN+rVV10": 4.84, "RPBE": 3.03, "rev-vdW-DF2": 4.15}], "agreement": {"margin": 0.03, "all methods": {"on_each_member's_sign": {"agree": 2, "disagree": 0}, "on_each_pair's_order": {"agree": 0, "disagree": 1}}, "RPBE against r²SCAN+rVV10": {"on_each_member's_sign": {"agree": 2, "disagree": 0}, "on_each_pair's_order": {"agree": 0, "disagree": 1}, "mean_difference": -1.65, "mean_absolute_difference_as_percent_of_the_mean_size": 35.0, "mean_absolute_difference_in_changes_between_members_as_percent_of_their_mean_size": 128.0}, "rev-vdW-DF2 against r²SCAN+rVV10": {"on_each_member's_sign": {"agree": 2, "disagree": 0}, "on_each_pair's_order": {"agree": 0, "disagree": 0, "too_close_to_tell": 1}, "mean_difference": -0.56, "mean_absolute_difference_as_percent_of_the_mean_size": 11.9, "mean_absolute_difference_in_changes_between_members_as_percent_of_their_mean_size": 104.0}}}, {"quantity": "the energy to take off PdX₂(g), in eV", "methods_and_checks": ["r²SCAN+rVV10. Each value is one local removal from the lowest structure that a search found, with ligands from within 5 Å. What stays behind was only relaxed, so a value is an upper bound, and can jump by several eV between members with the atom that was within reach and how well its hole heals. All the methods share those structures, so their agreement doesn't make such a jump a trend in etching. None has been checked against a measurement. RPBE and rev-vdW-DF2 are single points on the r²SCAN+rVV10 structures and lattice, and of those only rev-vdW-DF2 has dispersion. The cell keeps the untreated lattice, so a modified layer can be strained. Energies have no zero-point, thermal or spin–orbit terms, and none is a barrier."], "members": [{"member": "F", "note": "Bonds cut: 7 Pd–Pd and 3 Pd–F. It had 1 of its 2 ligands, and took 1 from other atoms. Its own record lists a doubt.", "r²SCAN+rVV10": 3.63, "RPBE": 1.41, "rev-vdW-DF2": 2.81}, {"member": "Cl", "note": "Bonds cut: 8 Pd–Pd and 6 Pd–Cl. It had 2 of its 2 ligands, but by the net change it left 1 of those behind, and took 1 from other atoms. Its own record lists a doubt.", "r²SCAN+rVV10": 2.94, "RPBE": 0.05, "rev-vdW-DF2": 2.4}, {"member": "Br", "note": "Bonds cut: 3 Pd–Br. It had 2 of its 2 ligands already. Its own record lists a doubt.", "r²SCAN+rVV10": 3.2, "RPBE": 1.3, "rev-vdW-DF2": 2.98}], "agreement": {"margin": 0.03, "all methods": {"on_each_member's_sign": {"agree": 3, "disagree": 0}, "on_each_pair's_order": {"agree": 2, "disagree": 1}}, "RPBE against r²SCAN+rVV10": {"on_each_member's_sign": {"agree": 3, "disagree": 0}, "on_each_pair's_order": {"agree": 3, "disagree": 0}, "mean_difference": -2.34, "mean_absolute_difference_as_percent_of_the_mean_size": 71.8, "mean_absolute_difference_in_changes_between_members_as_percent_of_their_mean_size": 143.5}, "rev-vdW-DF2 against r²SCAN+rVV10": {"on_each_member's_sign": {"agree": 3, "disagree": 0}, "on_each_pair's_order": {"agree": 2, "disagree": 1}, "mean_difference": -0.527, "mean_absolute_difference_as_percent_of_the_mean_size": 16.2, "mean_absolute_difference_in_changes_between_members_as_percent_of_their_mean_size": 87.0}}}]}